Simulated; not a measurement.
{"formula": "Ba2Au3", "space_group": "Cmcm", "property": "surface energy and work function", "of": {"face": "(0 2 1)", "termination": "BaAu, with Au at 0.86 Å beneath it as cut"}, "method": {"name": "r²SCAN on a slab", "program": "dft", "known_error": "In our r²SCAN tests, work functions were 0.2 eV too low on average and up to 0.7 (37 faces of 16 crystals), and five elements' mean surface energies within 21% of measurement; compounds' are untested."}, "notes": ["The surface stress is rough: in our test on one face of a metal, it went from 0.8 to 1.9 N/m with the mesh and the thickness.", "The cut breaks 23.5 Ba–Au (3.30 to 3.88 Å) and 4.4 Au–Au (2.78 to 2.97 Å) bonds per nm², for the two new faces together.", "The slab is bare and stoichiometric. A learned potential (PET-OMat) chose its cut and starting positions, from which r²SCAN relaxed it. A reconstruction may have been missed, and no other thickness was tried.", "The values leave out spin–orbit coupling."], "caution": "Some of these results are doubtful; see the notes after them.", "structure": {"cell": {"a": 4.338, "b": 29.877, "c": 4.765}, "sites": [["Ba", "4c", 0, 0.0692, 0.25], ["Ba", "4c", 0, 0.7989, 0.25], ["Au", "4c", 0, 0.3828, 0.25], ["Au", "4c", 0, 0.476, 0.25], ["Au", "4c", 0, 0.6768, 0.25]], "relaxed_in": "r²SCAN", "starting_structure": "a calculated one from the Alexandria database", "slab": {"atoms": 30, "thickness_A": 13.6, "surface_cell": {"a": 4.34, "b": 15.83, "gamma": 97.9}}}, "values": {"surface_energy_J_per_m2": 0.66, "work_function_eV": 2.73, "tensile_surface_stress_averaged_over_directions_N_per_m": 0.1, "outer_atoms_move_out_from_slab_middle_A": {"Ba": -0.36, "Au": -0.09}}, "ground_state": {"method": "r²SCAN", "program": "dft", "energy_above_hull_meV_per_atom": 5, "magnetic_order": "none"}, "notes_on_the_results": {"notes": ["Another cut of this face, which the learned potential puts about as low or lower, wasn't calculated to the end or failed a check."]}, "run_times": {"this_property": ["The learned potential PET-OMat, first guess at the structure, which DFT may not use (10 atoms): 9 s on 4 vCPUs (AMD EPYC).", "The learned potential PET-OMat, screening and relaxations of candidate slabs, 3 runs (at most 112 atoms): from 49 s (1 face) to 4.4 min (14 faces) on 16 vCPUs (AMD EPYC), summing to 6.3 min.", "r²SCAN relaxation in a fixed cell, 4 runs (cell with vacuum): from 10 s (10 atoms, 72 k-points, 3 steps) to 90 s (30 atoms, 27 k-points, 6 steps) on 16 vCPUs (AMD EPYC), summing to 4.1 min.", "r²SCAN single point (10 atoms, 156 k-points, cell with vacuum): 32 s on 4 vCPUs (Intel Xeon).", "r²SCAN single point, 6 runs: from 26 s (10 atoms, 728 k-points) to 55 s (30 atoms, 52 k-points, cell with vacuum) on 16 vCPUs, summing to 4.1 min.", "Together these used 3.9 vCPU-hours.", "These runs were for 4 cuts of its faces together."]}}